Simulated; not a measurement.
{"formula": "K3BeF5", "space_group": "I4/mcm", "property": "relaxed structure and formation energy", "method": {"name": "r²SCAN", "program": "dft", "known_error": "On oxides and halides in our tests, it missed measured formation enthalpies by 0.07 eV per atom and volumes by 1% on average. Its competing phases and elements may have used any of our builds. Put on one zero, their energies agreed within 0.13 meV per atom in nine of ten, but about one magnetic run in fifty ended in another state."}, "notes": ["The hull is built from a list of measured and predicted phases of these elements, in the same method. Most of those were relaxed by a learned potential and then loosely by DFT, which in a few left the potential's cell as it was.", "A label such as K1 counts that element's sites, in the structure's order.", "The formation energy is relative to bcc K, hcp Be and F₂ molecules.", "Our list of phases has no other structure of this formula, so none was compared.", "The gap of a halide in r²SCAN is typically 25 to 35% too narrow, by our tests."], "values": {"formation_energy_eV_per_atom": -3.238, "energy_above_hull_meV_per_atom": 0, "cohesive_energy_eV_per_atom": 4.43, "band_gap_eV": 7.34, "gap_is_direct": true, "least_direct_gap_eV": 7.34, "density_g_per_cm3": 2.73, "volume_Å3_per_atom": 14.95, "magnetic_order": "none", "dimensions_of_bonding": 3, "is_polar": false, "nearest_neighbours_Å": {"Be–F": 1.55, "K–F": 2.6}, "neighbours": {"K1": "10 F (2 at 2.69 and 8 at 2.95 Å)", "K2": "8 F (2 at 2.60, 2 at 2.65 and 4 at 2.81 Å)", "Be": "4 F at 1.55 Å [BeF₄ tetrahedron]", "F1": "6 K (4 at 2.60 and 2 at 2.69 Å)", "F2": "1 Be at 1.55 Å and 5 K (1 at 2.65, 2 at 2.81 and 2 at 2.95 Å)"}, "shortest_distances_of_other_pairs_Å": {"K–Be": 3.22, "K–K": 3.57}, "lowest_mixture_of_other_formulas": [{"formula": "K2BeF4", "space_group": "Pnma", "share_of_atoms": 0.778, "formation_energy_eV_per_atom": -3.322, "structure_is_from": "the Materials Project"}, {"formula": "KF", "space_group": "Fm-3m", "share_of_atoms": 0.222, "formation_energy_eV_per_atom": -2.929, "structure_is_from": "the Materials Project"}], "energy_above_that_mixture_meV_per_atom": -3}, "measured": ["Measured at an unlisted temperature, in space group P4/ncc: a = 7.178 Å and c = 10.742 Å (Boucherle and Aléonard, Materials Research Bulletin 6, 525, 1971; COD 1527173). The relaxed volume is 2.7% smaller. The relaxed crystal is more symmetric than the measured one: its cell's shape differs by strains of up to 0.9%, and its atoms are displaced by up to 0.14 Å. The measured crystal has twice as many atoms in its primitive cell.", "Measured on K3BeF5 (P4/ncc): volume 15.38 Å³/atom (diffraction)."], "structure": {"cell": {"a": 7.08, "c": 10.74}, "sites": [["K", "4a", 0, 0, 0.25], ["K", "8h", 0.1783, 0.6783, 0], ["Be", "4b", 0, 0.5, 0.25], ["F", "4c", 0, 0, 0], ["F", "16l", 0.1249, 0.6249, 0.3355]], "relaxed_in": "r²SCAN", "before_relaxation": {"source": "a measured one from the Crystallography Open Database", "space_group": "P4/ncc", "origin_choice": 2, "cell": {"a": 7.178, "c": 10.742}, "sites": [["K", "4c", 0.25, 0.25, 0.0002], ["K", "8f", 0.063, 0.937, 0.25], ["Be", "4b", 0.75, 0.25, 0], ["F", "4c", 0.25, 0.25, 0.263], ["F", "16g", 0.126, 0.633, 0.078]]}}, "notes_on_the_results": {"notes": ["DFT reaches this structure both by itself and after a learned potential has taken the relaxation's first steps. No distortion of lower symmetry was looked for, except any that an order of spins or orbitals brings, so the crystal may be unstable against one.", "The crystal's relaxation began in space group P4/ncc with 36 atoms in the primitive cell, and ended within 0.03 Å of the higher symmetry of space group I4/mcm.", "The relaxed crystal is itself among the listed phases, one from the Materials Project, and the Materials Project or the COD lists a sample in its space group.", "No moments survive from a start with parallel spins.", "The band gap is direct, at Γ."]}, "run_times": {"relaxation_and_ground_state": ["The learned potential PET-MAD, first guess at the structure, which DFT may not use (36 atoms): 11 s on 4 vCPUs (AMD EPYC).", "r²SCAN single point, 2 runs (36 atoms, 36 k-points, spin-polarised): 11 to 13 s each on 16 vCPUs (AMD EPYC).", "r²SCAN single point, 2 runs (18 atoms): 15 s (75 k-points, spin-polarised) and 16 s (144 k-points) on 4 vCPUs (AMD EPYC).", "r²SCAN relaxation, 4 runs: from 7 s (18 atoms, 75 k-points, 2 steps) to 14 s (36 atoms, 72 k-points, 2 steps) on 16 vCPUs (AMD EPYC), summing to 43 s.", "r²SCAN single point with band energies (18 atoms, 75 k-points, bands at 42 k-points): 8 s on 16 vCPUs (AMD EPYC).", "r²SCAN single point with band energies (18 atoms, 75 k-points, bands at 17 k-points): 14 s on 4 vCPUs (AMD EPYC).", "Together these used 24 vCPU-minutes."]}}